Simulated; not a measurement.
{"formula": "DyNiP", "space_group": "P6_3/mmc", "property": "phonon spectrum", "method": {"name": "harmonic phonons by finite displacements in r²SCAN", "program": "Our DFT code for the forces and phonopy 4.13 for the interpolation, with our own scripts for the force constants and sums", "known_error": "In our tests on crystals that r²SCAN makes metals without moments, the entropy at 298 K was typically 2% from the measured one and at worst 13% too low (13 crystals), the highest optical frequency at Γ, without any longitudinal shift, typically 4% and at worst 14% (14), and the zone's boundary wasn't tested."}, "notes": ["The force constants are from frozen waves at 8 distinct wavevectors, on a superlattice that is at least 15 Å across.", "The electrons are smeared by 0.15 eV, which weakens any anomaly that comes from the Fermi surface.", "The sums over the modes are given whether or not the crystal survives to each temperature, and leave out anharmonicity, thermal expansion and the electrons' part.", "The sums also lack the part of the 4f electrons that are held in the core.", "The k-points can move a metal's low modes far: in our tests a denser mesh raised one by half in one metal, and made a large imaginary one real in another.", "An instability that the Fermi surface causes between the calculated wavevectors could be missed, as could a weak one to a uniform strain.", "The Debye temperature is that of a Debye spectrum with the same mean frequency, and can lie far from the usual one, which rests on the sound waves.", "The dispersion's lines are in the reciprocal axes of the conventional cell, and run from Γ up to the wave that doubles the primitive cell. A point with * is interpolated, which is least sure for the lowest branches, and can make a real mode imaginary.", "Our tests of these vibrations against measurement had no crystal with a partly filled 4f shell in the core.", "The remaining notes are on the crystal's structure and ground state.", "Dy is calculated as trivalent, with its 4f electrons held in the core, so their moment and levels are left out. Its PAW file is pslibrary's, regenerated with an added f projector that was set by agreement with VASP."], "structure": {"cell": {"a": 3.872, "c": 15.427}, "sites": [["Dy", "2a", 0, 0, 0], ["Dy", "2b", 0, 0, 0.25], ["Ni", "4f", "1/3", "2/3", 0.1284], ["P", "4f", "1/3", "2/3", 0.623]], "relaxed_in": "r²SCAN", "starting_structure": "a calculated one from the Materials Project"}, "values": {"has_imaginary_modes": false, "highest_frequency_cm-1": 383, "optical_frequencies_at_gamma_cm-1": [59, 59, 61, 61, 80, 86, 92, 92, 122, 128, 128, 130, 132, 134, 136, 136, 142, 145, 145, 147, 147, 229, 237, 244, 250, 345, 345, 349, 349, 349, 349, 354, 354], "frequencies_at_zone_boundary_cm-1": {"A": [32, 32, 32, 32, 46, 46, 82, 82, 82, 82, 113, 113, 130, 130, 133, 133, 133, 133, 139, 139, 146, 146, 146, 146, 231, 231, 249, 249, 346, 346, 346, 346, 353, 353, 353, 353], "M": [91, 92, 93, 96, 98, 99, 102, 106, 109, 111, 113, 125, 142, 145, 150, 150, 152, 152, 152, 153, 205, 207, 217, 218, 224, 226, 241, 241, 363, 364, 364, 365, 367, 368, 368, 368], "L": [92, 92, 98, 98, 98, 98, 100, 100, 109, 109, 121, 121, 143, 143, 150, 150, 152, 152, 152, 152, 206, 206, 217, 217, 225, 225, 241, 241, 364, 364, 365, 365, 368, 368, 368, 368]}, "dispersion_cm-1": {"(ζ, 0, 0)": {"ζ = 0": [0, 0, 0, 59, 59, 61, 61, 80, 86, 92, 92, 122, 128, 128, 130, 132, 134, 136, 136, 142, 145, 145, 147, 147, 229, 237, 244, 250, 345, 345, 349, 349, 349, 349, 354, 354], "ζ = 1/4": [67, 68, 74, 79, 80, 83, 89, 97, 104, 113, 113, 114, 139, 139, 141, 144, 145, 147, 148, 149, 184, 184, 188, 189, 224, 234, 237, 246, 349, 350, 353, 353, 355, 356, 359, 360], "ζ = 1/2": [91, 92, 93, 96, 98, 99, 102, 106, 109, 111, 113, 125, 142, 145, 150, 150, 152, 152, 152, 153, 205, 207, 217, 218, 224, 226, 241, 241, 363, 364, 364, 365, 367, 368, 368, 368]}, "(ζ, ζ, 0)": {"ζ = 0": [0, 0, 0, 59, 59, 61, 61, 80, 86, 92, 92, 122, 128, 128, 130, 132, 134, 136, 136, 142, 145, 145, 147, 147, 229, 237, 244, 250, 345, 345, 349, 349, 349, 349, 354, 354], "ζ = 1/3*": [98, 99, 99, 103, 105, 107, 107, 109, 109, 109, 110, 110, 147, 147, 147, 147, 192, 194, 196, 199, 207, 207, 216, 216, 222, 222, 236, 236, 350, 350, 353, 353, 379, 379, 382, 383], "ζ = 1/2": [91, 92, 93, 96, 98, 99, 102, 106, 109, 111, 113, 125, 142, 145, 150, 150, 152, 152, 152, 153, 205, 207, 217, 218, 224, 226, 241, 241, 363, 364, 364, 365, 367, 368, 368, 368]}, "(0, 0, ζ)": {"ζ = 0": [0, 0, 0, 59, 59, 61, 61, 80, 86, 92, 92, 122, 128, 128, 130, 132, 134, 136, 136, 142, 145, 145, 147, 147, 229, 237, 244, 250, 345, 345, 349, 349, 349, 349, 354, 354], "ζ = 1/4*": [16, 16, 24, 47, 47, 66, 72, 72, 90, 90, 98, 124, 125, 130, 130, 133, 135, 135, 136, 141, 145, 145, 147, 147, 229, 234, 247, 250, 345, 345, 347, 347, 351, 351, 354, 354], "ζ = 1/2": [32, 32, 32, 32, 46, 46, 82, 82, 82, 82, 113, 113, 130, 130, 133, 133, 133, 133, 139, 139, 146, 146, 146, 146, 231, 231, 249, 249, 346, 346, 346, 346, 353, 353, 353, 353]}}, "density_of_states": {"bin_width_cm-1": 20, "percent_of_modes": [0, 0, 1, 3, 15, 13, 3, 16, 4, 3, 8, 8, 2, 0, 0, 0, 0, 13, 9, 0]}, "mean_frequency_cm-1": 193, "mean_frequency_by_element_cm-1": {"Dy": 104, "Ni": 183, "P": 293}, "debye_temperature_of_the_mean_frequency_K": 371, "widest_gap_cm-1": 95, "branch_groups": [{"branches": 28, "range_cm-1": [0, 250], "kinetic_energy_percent": {"Dy": 43, "Ni": 39, "P": 19}}, {"branches": 8, "range_cm-1": [345, 383], "kinetic_energy_percent": {"P": 85, "Ni": 15}}], "zero_point_energy_meV_per_atom": 36.0, "vibrational_free_energy_meV_per_atom": {"50 K": 36, "100 K": 32, "200 K": 15, "298 K": -12, "600 K": -139, "1000 K": -365}, "vibrational_entropy_J_per_K_mol_atoms": {"50 K": 2.8, "100 K": 10.0, "200 K": 22.4, "298 K": 31.2, "600 K": 47.8, "1000 K": 60.3}, "isochoric_heat_capacity_J_per_K_mol_atoms": {"50 K": 6.5, "100 K": 14.4, "200 K": 20.8, "298 K": 22.9, "600 K": 24.4, "1000 K": 24.7}, "isochoric_specific_heat_at_298_K_J_per_g_K": 0.272, "mean_on_site_force_constant_N_per_m": {"Dy": 113, "Ni": 132, "P": 169}, "rms_displacement_along_one_axis_at_298_K_Å": {"Dy": 0.072, "Ni": 0.076, "P": 0.071}, "rms_displacement_along_one_axis_at_0_K_Å": {"Dy": 0.033, "Ni": 0.042, "P": 0.046}, "rms_displacement_by_axis_at_298_K_Å": {"Dy": {"c": 0.072, "perpendicular to c": 0.073}, "Ni": {"c": 0.09, "perpendicular to c": 0.068}, "P": {"c": 0.081, "perpendicular to c": 0.066}}}, "ground_state": {"method": "r²SCAN", "program": "our DFT code", "energy_above_hull_meV_per_atom": 0, "magnetic_order_without_4f_moments": "none"}, "notes_on_the_results": {"notes": ["The zone's boundary is listed only where a wave doubles the cell. The softest mode there has 66% of its kinetic energy on Dy, 22% on Ni and 12% on P, and moves the atoms mostly perpendicular to c."]}, "run_times": {"this_property": ["Our DFT code, r²SCAN single point (12 atoms, 768 k-points): 21 s on 4 vCPUs (AMD EPYC).", "Our DFT code, r²SCAN single point, 47 runs: from 47 s (12 atoms, 768 k-points) to 15 min (48 atoms, 192 k-points) on 16 vCPUs, summing to 5.2 h.", "phonopy, phonon spectrum and thermal properties from given force constants (12 atoms): 1 s on 4 vCPUs (AMD EPYC).", "phonopy, phonon density of states from given force constants (12 atoms): 2 s on 4 vCPUs (AMD EPYC).", "phonopy, phonon dispersion from given force constants (12 atoms): 1 s on 4 vCPUs (AMD EPYC).", "Together these used 83 vCPU-hours."]}}